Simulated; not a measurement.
{"formula": "Nb3AsP6O24", "space_group": "R3", "property": "lattice thermal conductivity", "of": {"temperature_K": 300}, "method": {"name": "the phonons' Boltzmann equation with three-phonon, four-phonon and isotope scattering, and wave-like tunnelling between branches, on forces from r²SCAN", "program": "The DFT code, phono3py 4.13 and FourPhonon 1.3, with our own scripts for the force constants", "known_error": "In our tests near 300 K, some in PBEsol, crystals that were too anharmonic for this method or had imaginary modes came out at 0.3 to 4 times the measured value."}, "notes": ["The crystal is taken as perfectly ordered, and any mixing of its elements on one kind of site, as in a solid solution, would usually lower the conductivity, and greatly if their masses differ widely.", "An element's sites are numbered in the order in which the structure lists them.", "Wavevectors q are in the reciprocal axes of the conventional cell.", "The remaining notes are on the crystal's structure and ground state.", "The gap in r²SCAN is typically 20 to 30% too narrow, by our tests."], "caution": "Some of these results are doubtful; see the notes after them.", "values": {"conductivity_W_per_m_K": null}, "structure": {"cell": {"a": 8.66, "c": 22.363}, "sites": [["Nb", "3a", 0, 0, 0], ["Nb", "3a", 0, 0, 0.2161], ["Nb", "3a", 0, 0, 0.4956], ["As", "3a", 0, 0, 0.7098], ["P", "9b", 0.0089, 0.7293, 0.1059], ["P", "9b", 0.0543, 0.3866, 0.2735], ["O", "9b", 0.0207, 0.1952, 0.5493], ["O", "9b", 0.02, 0.8307, 0.1639], ["O", "9b", 0.069, 0.8625, 0.053], ["O", "9b", 0.0799, 0.8396, 0.7645], ["O", "9b", 0.1456, 0.4718, 0.9299], ["O", "9b", 0.1565, 0.6788, 0.113], ["O", "9b", 0.1797, 0.4495, 0.6199], ["O", "9b", 0.1858, 0.4516, 0.3247]], "relaxed_in": "r²SCAN", "starting_structure": "a guess, made by putting other elements into another crystal's structure, and relaxing or resizing it with learned potentials"}, "ground_state": {"method": "r²SCAN", "program": "dft", "energy_above_hull_meV_per_atom": 0, "magnetic_order": "none"}, "notes_on_the_results": {"notes": ["The conductivity isn't settled, since the calculation gives its phonons a mean width of 9.2% of their frequencies, which is too wide for the method, whose limit is 8%. That width may be the method's error, since the crystal has stiff bonds, with phonons up to 1243 cm⁻¹, and where such bonds swing, as in a molecular ion, this method can overstate four-phonon scattering. Without four-phonon scattering, whose calculated rates are unsure once they are so high, the mean width would be 4.7%. The fitted force constants give no imaginary phonon.", "The solution itself came to 0.94 W/(m K), as a mean over directions. That and the figures below may be far off, and count as no values. In our tests, crystals that were too anharmonic mostly came out at 0.4 to 0.9 times their measured conductivities, but CuI at 4 times. The force constants were fitted to the forces in 92 randomly displaced supercells, with Born charges found by perturbation theory with r²SCAN.", "By direction, the solution came to 0.95 W/(m K) in the plane of a and b, and 0.92 along c.", "The heat capacity is 1.90 MJ/(m³ K). In displacements as large as classical thermal motion's, the cubic forces are 13% of the harmonic ones. The strongest bonds set that figure, which says little of a loosely held atom. Over all the modes, most of which carry little heat, the phonons' widths are on average 9.2% of their frequencies, and would be 4.7% without four-phonon scattering. Four-phonon collisions make 38% of the scattering of those that carry the heat.", "Half of the heat is carried by phonons below 116 cm⁻¹, and nine tenths below 398, in a spectrum that reaches 1243 and whose widest gap runs from 656 to 909. Half is carried by free paths of over 0.59 nm, in modes that hold 6.3% of the heat capacity. Half is carried by phonons that are faster than 1.3 km/s, and half by those that live longer than 0.55 ps. These medians follow whichever modes still carry the heat, so more scattering can raise them.", "By frequency, in steps of 100 cm⁻¹ from zero, the shares of the heat are 45, 22, 10, 13, 4 and 4%, with 2% above 600. By branch, counted from the lowest at each wavevector, the first 6 carry 9, 13, 12, 2, 4 and 1%, and the other 96 together 59%.", "These are the 8 modes with the largest shares of the heat on this mesh of 225 wavevectors, each with its number of equivalent wavevectors, its frequency, speed and lifetime, and their joint share: branch 3 at q = (0, 0, 1/3), ×2, 24 cm⁻¹, 4.6 km/s, 6.5 ps, 5.7%; branch 2 at q = (1/5, 0, 0), ×6, 32 cm⁻¹, 3.5 km/s, 1.6 ps, 4.7%; branch 1 at q = (1/5, 0, 0), ×6, 28 cm⁻¹, 2.8 km/s, 1.8 ps, 3.4%; branch 3 at q = (1/5, 0, 0), ×6, 47 cm⁻¹, 3.8 km/s, 0.62 ps, 2.2%; branch 2 at q = (1/5, 0, 1/3), ×6, 38 cm⁻¹, 3.2 km/s, 0.85 ps, 1.8%; branch 2 at q = (0, 1/5, 1/3), ×6, 30 cm⁻¹, 2.9 km/s, 0.83 ps, 1.4%; branch 2 at q = (0, 0, 1/3), ×2, 19 cm⁻¹, 3.5 km/s, 2.8 ps, 1.4%; branch 1 at q = (1/5, 0, 1/3), ×6, 32 cm⁻¹, 2.5 km/s, 1.1 ps, 1.3%. The modes nearest Γ also stand for the longer waves that the mesh misses, so their shares, and those of the lowest frequencies, depend on the mesh. The four-phonon rates are sampled at random, so the lifetime and share of a mode that is scattered mostly that way can be far off.", "It would be 26% higher without four-phonon scattering, the same with one isotope of each element, and the same by relaxation times, which treat every collision as resisting the flow. Tunnelling between modes gives 79% of it, or 0.75 W/(m K), which is left out of the shares of the heat above. In grains of 100 nm, whose walls scatter every phonon, it is 0.94 W/(m K), or 100% as much. That includes 0.75 W/(m K) of tunnelling, which was calculated again with the walls' scattering added to the modes' widths. Of the heat in those grains, tunnelling aside, half is carried below 120 cm⁻¹ and nine tenths below 400, and the lowest three branches carry 32%. With tunnelling, the conductivity within such a grain is 0.95 W/(m K) along a, 0.95 along b and 0.91 along c. Tunnelling isn't calculated again for the mean values without four-phonon scattering and with one isotope of each element, but is held at 0.75 W/(m K).", "By the fitted force constants, the lowest optical mode at Γ is 61 cm⁻¹, with 82% of its kinetic energy on O (19% on O3 and 18% on O4); and the lowest mode of the waves that double the cell, at q = (0, 1/2, 1), is 36 cm⁻¹, moving the atoms mostly perpendicular to c, with 60% of its kinetic energy on O (20% on O4), 22% on Nb and 12% on P. Under 40 cm⁻¹ the fit can be off by tens of cm⁻¹, and can hide a weak instability. A mode can be low because its atoms are heavy, so these shares needn't show which atom is held most loosely.", "At 300 K its phonons are strongly damped. Heat then also shifts their frequencies, which is left out, and can change the value by a third or more. The widths and the four-phonon share may be too high, and the conductivity too low, since the crystal has stiff bonds, with phonons up to 1243 cm⁻¹, and where such bonds swing, as in a molecular ion, this method can overstate four-phonon scattering.", "In its harmonic spectrum, by frozen waves, a mode at Γ or on the zone's boundary is too soft, beside the calculation's noise, to be sure of its frequency or that it's real."]}, "run_times": {"this_property": ["Drawing of randomly displaced supercells: 7 s on 4 vCPUs (AMD EPYC).", "r²SCAN single point, 96 runs: from 5 s (102 atoms, 2 k-points) to 75 s (136 atoms, 2×2×2 k-mesh) on 16 vCPUs, summing to 29 min.", "r²SCAN DFPT permittivity and Born charges with their ground state (34 atoms, 50 k-points, further k-points of its own for the field's response): 24 s on 16 vCPUs (AMD EPYC).", "phono3py and FourPhonon, phonon Boltzmann transport with three-phonon scattering and randomly sampled four-phonon processes, after a fit of force constants to given forces (34 atoms, 225 three-phonon q-points): 17 min on 16 vCPUs (AMD EPYC).", "Together these used 12 vCPU-hours."]}}